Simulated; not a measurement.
{"material": "amorphous Ge₁₈As₅Te₄₀S₃₇", "nominal_atomic_percent": {"As": 5.0, "Ge": 18.0, "S": 37.0, "Te": 40.0}, "how_its_cells_were_made": "A learned potential (a NEP) cooled 6 melts of about 100 atoms (starting temperature 1200 K) at 0.7 K/ps, under 0.3 GPa, and another, PET-MAD, annealed them. VASP, in r²SCAN+rVV10 without spin, then relaxed each glass's atoms and volume at 0 K. The melts were cooled under a load, which was chosen to bring six trial glasses near their measured densities. So fast a quench leaves more disorder than a real glass has, and the composition may really crystallise or unmix.", "caution": "Some of these results are doubtful; see the notes after them.", "cell": "Number 5 of 6. One cell's values scatter about the glass's.", "atoms_in_the_cell": {"As": 4, "Ge": 18, "S": 37, "Te": 40}, "structure": {"method": "A learned potential's quench, last relaxed in r²SCAN+rVV10 by our DFT code.", "cubic_cell_side_angstrom": 14.548, "positions_angstrom": {"As": [[7.73, 2.38, 0.06], [0.9, 12.96, 11.29], [1.85, 2.29, 5.33], [13.74, 4.88, 12.64]], "Ge": [[0.7, 11.79, 1.92], [2.07, 4.88, 14.34], [6.87, 5.48, 5.27], [0.22, 5.34, 2.03], [13.68, 0.3, 2.1], [3.65, 13.66, 12.39], [7.01, 9.65, 12.29], [7.71, 9.72, 1.19], [4.82, 0.66, 5.4], [7.96, 0.82, 3.25], [14.21, 10.32, 14.15], [12.61, 8.8, 12.21], [4.13, 6.38, 4.86], [5.31, 4.32, 12.71], [8.55, 12.52, 2.74], [2.32, 14.35, 3.13], [9.44, 9.5, 4.19], [4.94, 11.14, 14.39]], "S": [[11.48, 10.13, 3.6], [12.1, 9.16, 10.09], [3.95, 13.13, 0.01], [0.09, 9.66, 1.72], [8.43, 8.21, 2.66], [5.72, 10.53, 1.86], [8.08, 11.26, 4.51], [6.74, 13.76, 2.3], [3.75, 9.41, 13.7], [6.64, 11.69, 13.08], [4.18, 1.03, 3.26], [7.94, 2.82, 2.32], [1.28, 0.1, 5.05], [12.66, 0.45, 13.21], [0.68, 12.28, 14.29], [8.79, 4.26, 13.98], [3.54, 1.84, 6.82], [2.63, 12.12, 3.0], [1.81, 0.34, 12.19], [13.6, 12.79, 3.06], [3.86, 5.89, 13.46], [0.28, 8.97, 12.5], [9.26, 11.33, 1.02], [0.73, 6.61, 0.22], [5.55, 3.07, 14.53], [1.24, 0.56, 1.33], [7.68, 8.35, 13.98], [2.98, 12.09, 10.95], [6.01, 7.55, 5.38], [11.46, 7.01, 12.89], [12.28, 14.1, 0.45], [0.97, 3.46, 12.98], [12.07, 10.52, 13.56], [2.06, 4.02, 1.85], [5.6, 0.12, 12.05], [9.91, 14.24, 3.24], [5.23, 4.58, 4.04]], "Te": [[9.69, 8.14, 6.39], [6.56, 4.5, 7.76], [0.07, 10.63, 8.63], [3.72, 9.65, 6.83], [6.28, 9.7, 8.64], [4.62, 9.12, 11.31], [12.07, 3.48, 11.14], [0.34, 6.7, 4.24], [12.25, 4.67, 1.66], [12.61, 13.62, 5.91], [0.19, 13.95, 8.89], [7.25, 1.5, 5.69], [11.61, 13.72, 10.11], [12.9, 5.68, 8.46], [0.95, 2.08, 9.41], [3.92, 3.33, 10.74], [2.17, 11.97, 7.4], [10.91, 2.27, 13.32], [14.38, 2.75, 7.01], [3.1, 5.48, 7.06], [12.98, 2.19, 3.65], [10.77, 7.19, 9.57], [9.31, 5.53, 4.31], [9.03, 13.55, 11.12], [5.8, 6.7, 9.77], [7.5, 5.49, 11.82], [5.1, 12.59, 5.69], [2.63, 7.86, 3.38], [8.73, 9.87, 10.41], [6.63, 12.52, 8.03], [10.25, 10.7, 7.4], [9.32, 4.26, 8.35], [0.2, 6.08, 10.44], [11.7, 7.28, 0.77], [5.55, 1.28, 9.95], [1.77, 7.93, 7.81], [8.7, 1.71, 11.44], [10.36, 3.52, 5.89], [10.59, 14.24, 7.55], [12.56, 10.71, 5.89]]}}, "density": {"method": "The volume that VASP's r²SCAN+rVV10 gave after the learned potential's quench.", "known_error": "It was about 4% under the measured density in 32 chalcogenide glasses and films.", "g_per_cm3": 4.26}, "thermal_conductivity": {"method": "Calculated by the harmonic theory of Allen and Feldman, in r²SCAN+rVV10 without spin, by our plane-wave PAW DFT code. That relaxed the cell's atoms again at its volume, to 0.003 eV/Å, and found its force constants by perturbation theory, at 300 eV and Γ. They were interpolated to 4×4×4 wavevectors, with the long-ranged forces of the Born charges. A mode's diffusivity sums its couplings to the others by the heat flux, and we gave that sum's delta function a Gaussian's standard deviation of 0.44 meV, which is four spacings of the lower half of the modes. The modes have Bose–Einstein statistics, and the structure is frozen at every temperature. Anharmonicity, the long free paths of sound waves, any electrons' heat and a film's interfaces are left out.", "known_error": "It usually reads low, and it failed its check on changes. For about 35 chalcogenide glasses and films at room temperature, it gave a median of about 0.75 of the measured value, and 0.6 to 1.15 for eight in ten. Most bulk selenides read about 0.7, as did Ge₂Sb₂Te₅, the best-measured film, while one laboratory's films and two Te-rich glasses mostly read high. It followed the changes among bulk Ge–Ga–Se glasses, but among like tellurides it did worse than assuming none. Other temperatures are unchecked, and many such glasses soften or crystallise below 600 K.", "at_300_k_w_per_m_k": 0.135, "along_x_y_and_z_at_300_k_w_per_m_k": [0.136, 0.128, 0.142], "by_temperature_w_per_m_k": {"100 K": 0.123, "150 K": 0.13, "200 K": 0.133, "250 K": 0.134, "300 K": 0.135, "400 K": 0.136, "500 K": 0.137, "600 K": 0.137}}, "dielectric_response": {"method": "Perturbation theory in r²SCAN+rVV10 by our DFT code, on one shifted k-point, with the ions' part from the harmonic modes at Γ. One soft mode can dominate that part in a cell.", "known_error": "These weren't checked against measurements, and defect levels in a quenched cell's gap can inflate them. In 99 chalcogenide cells the electronic constant was a median 6% above that of a method in VASP, and the static one 9%. In this cell, the program warned that the k-points may be too few for this response.", "electronic_dielectric_constant": 9.69, "static_dielectric_constant": 20.3, "mean_born_charges_e": {"As": 2.09, "Ge": 2.68, "S": -1.6, "Te": 0.07}}, "notes_on_the_results": {"caution": ["Some or all of this glass's cells have partly unmixed, into domains about as wide as a cell. So the values can depend on the cell's size, and needn't be a uniform glass's. "]}, "run_times": ["r²SCAN+rVV10 relaxation, perturbation theory with a field and Allen–Feldman sums in our DFT code (99 atoms): 949 s on 16 vCPUs (AMD EPYC)."]}